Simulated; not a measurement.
{"formula": "C8H8O3S", "space_group": "P2_1/c", "property": "effective masses", "method": {"name": "r²SCAN+rVV10 without spin–orbit coupling or phonons, as the bare bands' conductivity masses, averaged over each edge's carriers at 300 K", "program": "The DFT code and BoltzTraP2 26.3.1"}, "notes": ["A carrier's mass is the harmonic mean over directions.", "The distance to the next band is the least at one k-point, among the states within 0.1 eV of the edge.", "A density-of-states mass gives the effective density of states at 300 K, and can lie under the conductivity mass where a band isn't parabolic.", "Values are capped at 50 mₑ. A heavier mass is only rough, and the interpolation's noise can make it far too light.", "Coordinates of k are in the reciprocal axes of the conventional cell.", "The remaining notes are on the crystal's structure and ground state.", "In a crystal of molecules, the gap in r²SCAN+rVV10 was typically 35 to 45% narrower than by G₀W₀ in our tests."], "caution": "Some of these results are doubtful; see the notes after them.", "structure": {"cell": {"a": 6.041, "b": 7.674, "c": 16.482, "beta": 89.13}, "sites": [["C", "4e", 0.0862, 0.2265, 0.3971], ["C", "4e", 0.0978, 0.1918, 0.0379], ["C", "4e", 0.1144, 0.7416, 0.9491], ["C", "4e", 0.1253, 0.659, 0.0886], ["C", "4e", 0.1979, 0.1981, 0.9608], ["C", "4e", 0.2134, 0.1131, 0.1067], ["C", "4e", 0.2279, 0.6664, 0.0127], ["C", "4e", 0.3553, 0.7375, 0.2299], ["H", "4e", 0.1154, 0.1063, 0.164], ["H", "4e", 0.1608, 0.2188, 0.337], ["H", "4e", 0.1915, 0.7475, 0.8894], ["H", "4e", 0.2097, 0.6912, 0.7514], ["H", "4e", 0.3606, 0.1411, 0.9521], ["H", "4e", 0.3921, 0.6138, 0.003], ["H", "4e", 0.4444, 0.6809, 0.2806], ["H", "4e", 0.4617, 0.6774, 0.6935], ["O", "4e", 0.1141, 0.0423, 0.7173], ["O", "4e", 0.4023, 0.0584, 0.1031], ["O", "4e", 0.4637, 0.0244, 0.6359], ["S", "4e", 0.2699, 0.5612, 0.1697]], "relaxed_in": "r²SCAN+rVV10", "starting_structure": "a measured one from the Crystallography Open Database"}, "values": {"electron_mass_mₑ": 7.0, "electron_masses_by_direction_mₑ": {"at 5° from a": 2.9, "at 5° from the normal to the ab plane": 20, "along b": 25}, "electron_density_of_states_mass_mₑ": 8.7, "effective_density_of_conduction_states_at_300_K_per_cm3": 6.5e+20, "conduction_bottom_at": "near k = (0.5, 0.21, 0)", "distance_to_the_next_conduction_band_eV": 0.0, "hole_mass_mₑ": 25, "hole_masses_by_direction_mₑ": {"at 12° from [10−1]": 18, "along b": 22, "at 32° from a": "over 50"}, "hole_density_of_states_mass_mₑ": 10, "effective_density_of_valence_states_at_300_K_per_cm3": 8.4e+20, "valence_top_at": "Γ", "distance_to_the_next_valence_band_eV": 0.0}, "ground_state": {"method": "r²SCAN+rVV10", "program": "dft", "energy_above_hull_meV_per_atom": 238, "magnetic_order": "none"}, "notes_on_the_results": {"notes": ["Holes, whose edge lies at Γ: 17.8 mₑ at 12° from [10−1], 21.6 along b and 55 at 32° from a, with a harmonic mean of 24.8. Their density-of-states mass, with all bands and valleys, is 10.4 mₑ. At the edge's own wavevector, the next band lies 0.06 eV lower. Among the states within 0.1 eV of the edge, that vertical distance falls to zero.", "HSE06 puts the conduction bottom at zone-boundary point k = (0.5, 0.5, 0), so the electrons' masses may differ from these.", "HSE06 puts the valence top at zone-boundary point k = (0.5, 0, 0), so the holes' masses may differ from these.", "The remaining notes are on the crystal's structure and ground state.", "Its volume ends 7% smaller than in the measured structure from which it began. The calculation leaves out thermal and zero-point expansion."], "on_the_method": {"known_error": "We have no test on crystals of molecules or on bands as narrow as its electrons' and holes', whose masses depend strongly on the functional, and whose real carriers often hop as small polarons."}}, "run_times": {"this_property": ["r²SCAN+rVV10 single point with band energies, 6 runs (80 atoms, 12 k-points): from 9 s (bands at 1 k-point) to 98 s (bands at 320 k-points) on 16 vCPUs, summing to 4.2 min.", "BoltzTraP2, band interpolation and Boltzmann transport (80 atoms, 12 bands, 212 irreducible k-points): 3 s on 4 vCPUs (Intel Xeon).", "Together these used 68 vCPU-minutes."]}}